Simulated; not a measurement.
{"formula": "CuAuGa2S4", "space_group": "I-4", "property": "band gap", "method": {"name": "HSE06, without phonons or spin–orbit coupling, but for the values that name the coupling", "program": "dft", "known_error": "In our tests on 80 compounds of Cu or Ag, HSE06 missed the measured gap by 0.35 eV on average, and was usually too narrow."}, "notes": ["The change that spin–orbit coupling makes to the gap is from HSE06 made self-consistent with it."], "values": {"band_gap_eV": 1.63, "gap_type": "direct", "valence_top_at": "Γ", "conduction_bottom_at": "Γ", "least_direct_gap_eV": 1.63, "band_gap_with_spin_orbit_eV": 1.59, "least_direct_gap_with_spin_orbit_eV": 1.59}, "structure": {"cell": {"a": 5.471, "c": 10.604}, "sites": [["Cu", "2a", 0, 0, 0], ["Au", "2c", 0, 0.5, 0.25], ["Ga", "2b", 0, 0, 0.5], ["Ga", "2d", 0, 0.5, 0.75], ["S", "8g", 0.2348, 0.2662, 0.882]], "relaxed_in": "r²SCAN", "starting_structure": "a calculated one from the Open Quantum Materials Database"}, "ground_state": {"method": "r²SCAN", "program": "dft", "energy_above_hull_meV_per_atom": 60, "band_gap_eV": 0.81, "band_gap_with_spin_orbit_eV": 0.77, "magnetic_order": "none"}, "run_times": {"this_property": ["HSE06 single point with band energies (8 atoms, 5×5×5 k-mesh, bands at 3 k-points): 45 s on 16 vCPUs (AMD EPYC).", "HSE06 single point (8 atoms, 3×3×3 k-mesh): 10 s on 16 vCPUs (AMD EPYC).", "HSE06+SOC single point (8 atoms, 3×3×3 k-mesh): 68 s on 16 vCPUs (Intel Xeon).", "Together these used 33 vCPU-minutes."]}}